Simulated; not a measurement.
{"material": "P2₁3 PdGa(110) on Pm-3m Ti₃AlN(110)", "family": "joints between two conductors", "design": {"substrate": "Ti3AlN", "film": "PdGa", "fit": 1}, "method": "One abrupt interface between two stoichiometric slabs in vacuum, at 0 K, with the film strained to the substrate. Indices are on the axes of each space group's standard setting. Each crystal was relaxed beforehand in r²SCAN+rVV10 in VASP. The learned potential PET-MAD ranked its faces and endings, and with D3 chose the arrangement, and but for magnetic metals and some other magnets set the film's thinning and inner displacements and each slab's far face, which DFT holds as they are. r²SCAN+rVV10 in our DFT code (PAW, 480 eV, dipole correction) relaxed up to 6 Å on each side of the interface, and the same atoms of each slab alone, for up to three pairs of endings. The values are those of the pair with the highest work of separation less the cost of its two cuts, which is the potential's less what the bare slabs gain in DFT.", "check_against_measurements": {"summary": "The works were compared with published values for 30 pairs. The 6 pairs of solid elements, whose values rest on estimated surface energies, were 0.27 J/m² off (root mean square), but the 24 of a metal on a carbide, nitride or boride, mostly measured as liquid drops and then raised by 28% (the median by which the solid metals' calculated surface energies exceed their liquids' measured surface tensions), were 1.3 J/m² too high on average, and their differences hardly beat predicting none (1.15 against 1.26 J/m²). The work functions of 41 faces, nearly all of elements, were 0.31 eV off, and 0.11 eV too low on average. Works between other compounds, and the distance, are unchecked. About a fifth of the library was added after this comparison: most of its magnets, ordered alloys and semimetals, every crystal of over 24 atoms, and those with Pr, Nd or a noble gas.", "properties": {"work of separation": {"bar": "missed, with an error in a change of 1.18 J/m², against a bar of 0.45 and 1.44 for predicting no change", "least_change_taken_as_resolved": "1.45 J/m²"}, "contact potential": {"bar": "missed, with an error in a change of 0.41 eV, against a bar of 0.30 and 0.82 for predicting no change", "least_change_taken_as_resolved": "0.45 eV"}}}, "warnings": ["Nothing tests how far the two crystals would react in time, or whether this interface could be grown. Other faces, endings or oxygen contents can give very different values."], "caution": "Some of these results are doubtful; see the notes after them.", "substrate": {"formula": "Ti3AlN", "space_group": "Pm-3m", "lattice_lengths_A": [4.11, 4.11, 4.11], "face": "(110)", "cells_in_the_ending": 1, "outer_planes_before_relaxing": "Ti₂, TiAlN at 1.5 Å, Ti₂ at 2.9 Å", "on_the_relaxed_bare_face": "each element's outermost atom lies at a depth of 0.0 Å for Ti, 1.3 Å for Al and 1.3 Å for N", "bare_work_function_eV": 3.46}, "film": {"formula": "PdGa", "space_group": "P2_13", "lattice_lengths_A": [4.889, 4.889, 4.889], "face": "(110)", "cells_in_the_ending": 1, "outer_planes_before_relaxing": "Ga, PdGa at 0.6 Å, Pd₂ at 1.5 Å, PdGa at 2.4 Å", "on_the_relaxed_bare_face": "each element's outermost atom lies at a depth of 0.0 Å for Ga and 0.6 Å for Pd", "note": "The lattice lengths are the unstrained crystal's, and the bare levels the strained film's.", "bare_work_function_eV": 4.79}, "fit": "2 cells of PdGa(110) on 3 of Ti₃AlN(110), with [1-10] along [1-11], in 71.7 Å² and 124 atoms; the film is strained by +2.9% and +2.9% in the plane and −2.9% along its normal", "values": {"work_of_separation_J_per_m2": 4.28, "shortest_distance_across_A": 2.52, "contact_potential_eV": 1.33}, "standard_errors": {"work_of_separation_J_per_m2": 0.02, "contact_potential_eV": 0.1, "shortest_distance_across_A": 0.02}, "definitions": {"work_of_separation_J_per_m2": "The energy to part the interface into two relaxed slabs, with the film still strained.", "shortest_distance_across_A": "The shortest distance between an atom of the substrate and one of the film.", "contact_potential_eV": "The film's work function less the substrate's, on the bare faces that join.", "standard_errors": "Rough allowances for tied endings, a field in a slab, charge in r²SCAN's bands or a semimetal's gap on the k-mesh. They aren't statistical, and leave out the method's own error."}, "search": ["the learned potential PET-MAD, with D3's dispersion, relaxed 120 placings of 9 pairs of endings, and has a work of separation of 4.41 J/m² for this one", "Ti₃AlN ends, before relaxing and in one cell of its face, in Ti₂, TiAlN at 1.5 Å, Ti₂ at 2.9 Å", "PdGa ends, before relaxing and in one cell of its face, in Ga, PdGa at 0.6 Å, Pd₂ at 1.5 Å, PdGa at 2.4 Å", "PdGa is chiral, and the search may have laid it in either hand"], "other_endings": ["in the same DFT with PdGa ending in PdGa, Pd₂ at 0.9 Å, PdGa at 1.7 Å, Ga at 2.4 Å, which ranks 0.05 J/m² behind: contact potential +1.14 eV and work of separation 4.32 J/m², with a bare work function of 4.60 eV for PdGa and Pd–Ti nearest across (its joined cell's furthest atom, of Ti, moved 0.59 Å)", "in the same DFT with PdGa ending in Ga, Ga at 0.4 Å, PdGa at 1.1 Å, Pd₂ at 2.0 Å, which ranks 0.21 J/m² behind: contact potential +1.01 eV and work of separation 4.16 J/m², with a bare work function of 4.47 eV for PdGa and Ga–Al nearest across (its joined cell's furthest atom, of Ga, moved 0.86 Å)", "another pair of endings ties with the first, in this ranking or in the potential's alone, so its values could have come first"], "bonding": "shortest distance across 2.52 Å (Ga–Al, the film's atom first); contacts within 1.17 times their covalent radii and 0.7 Å of both atoms' shortest: Ga–Al 1.4 per nm² at 2.52 Å, Pd–Ti 22.3 per nm² at 2.52–3.28 Å, Ga–Ti 26.5 per nm² at 2.57–3.20 Å, Pd–Al 1.4 per nm² at 2.69 Å", "structure": {"cell_A": [[4.11, 5.812, 0.0], [-8.219, 5.812, 0.0], [0.0, 0.0, 38.4]], "symbols": "Ti Al N Ti Ti Ti Al N Ti Ti Ti Al N Ti Ti Ti Al N Ti Ti Ti Al N Ti Ti Ti Al N Ti Ti Ti Al N Ti Ti Ti Al N Ti Ti Ti Al N Ti Ti Ti Al N Ti Ti Ti Al N Ti Ti Ti Al N Ti Ti Ga Pd Ga Pd Pd Pd Ga Ga Ga Pd Ga Pd Pd Pd Ga Ga Ga Pd Ga Pd Pd Pd Ga Ga Ga Pd Ga Pd Pd Pd Ga Ga Ga Pd Ga Pd Pd Pd Ga Ga Ga Pd Ga Pd Pd Pd Ga Ga Ga Pd Ga Pd Pd Pd Ga Ga Ga Pd Ga Pd Pd Pd Ga Ga", "substrate_atoms": 60, "positions_from_the_learned_potential_A": [[-4.11, 8.72, 7.19], [-4.11, 5.82, 7.44], [-2.05, 8.72, 7.37], [-2.06, 7.22, 8.66], [-6.17, 4.41, 8.66], [-4.12, 5.81, 10.25], [-4.11, 8.72, 10.18], [-2.06, 5.82, 10.18], [-6.16, 4.36, 11.64], [-2.05, 7.26, 11.64], [-4.11, 8.7, 13.04], [-4.13, 5.82, 13.07], [-2.06, 8.72, 13.1], [-2.04, 7.29, 14.57], [-2.12, 10.16, 14.57], [-4.12, 5.75, 15.83], [-4.11, 8.7, 15.97], [-2.05, 5.78, 15.97], [-2.15, 10.11, 17.48], [-2.16, 7.21, 17.4], [-0.01, 2.91, 7.19], [-0.0, 0.0, 7.44], [-6.16, 8.72, 7.37], [-6.17, 7.22, 8.66], [2.05, 4.41, 8.66], [4.1, 5.81, 10.25], [-0.0, 2.91, 10.18], [-6.17, 5.82, 10.18], [2.05, 4.36, 11.64], [-6.16, 7.26, 11.64], [0.01, 2.92, 13.04], [0.01, 0.03, 13.11], [2.06, 2.92, 13.1], [-6.15, 7.31, 14.58], [2.13, 4.43, 14.52], [-0.01, 0.06, 16.01], [0.03, 2.96, 15.79], [-6.19, 5.79, 16.01], [2.02, 4.22, 17.32], [-5.91, 7.14, 17.5], [-0.01, 8.72, 7.19], [-0.0, 5.82, 7.44], [-2.05, 2.91, 7.37], [2.05, 7.22, 8.66], [-2.06, 4.41, 8.66], [-0.01, 5.81, 10.25], [-0.0, 8.72, 10.18], [2.05, 5.82, 10.18], [-2.06, 4.36, 11.64], [2.06, 7.26, 11.64], [-4.12, 2.94, 13.08], [0.02, 5.83, 13.1], [-2.06, 2.9, 13.09], [-2.09, 1.54, 14.63], [-2.05, 4.39, 14.48], [0.01, 5.79, 15.97], [-0.03, 8.7, 16.08], [2.07, 5.84, 16.04], [-1.95, 4.19, 17.31], [1.89, 7.11, 17.63], [-2.57, 4.44, 31.21], [-0.15, 3.49, 30.58], [-1.88, 7.44, 30.55], [0.5, 6.42, 29.95], [-4.51, 3.53, 29.75], [-2.05, 5.24, 28.89], [-2.09, 2.51, 29.19], [0.34, 4.43, 28.34], [-0.66, 7.37, 27.97], [1.88, 6.45, 27.33], [-3.87, 4.41, 27.34], [-1.47, 3.51, 26.66], [-2.48, 6.45, 26.31], [-0.02, 8.12, 25.66], [-0.01, 5.51, 25.7], [-1.69, 1.54, 25.04], [-2.73, 4.41, 24.62], [-0.14, 3.57, 24.0], [-1.8, 7.33, 23.97], [0.62, 6.48, 23.29], [-4.56, 3.54, 23.02], [-1.99, 5.21, 22.38], [-2.02, 2.58, 22.33], [0.4, 4.52, 21.67], [-0.5, 7.45, 21.2], [1.83, 6.49, 20.48], [-3.79, 4.41, 20.75], [-1.41, 3.55, 20.0], [-2.32, 6.44, 19.85], [-0.03, 8.46, 18.8], [-0.04, 5.59, 18.84], [0.03, 2.43, 18.25], [-6.68, 7.35, 31.21], [-4.26, 6.4, 30.58], [2.23, 4.53, 30.55], [-3.61, 9.32, 29.95], [-0.4, 0.62, 29.75], [-6.16, 8.15, 28.89], [-6.2, 5.41, 29.19], [-3.77, 7.34, 28.34], [-4.77, 10.28, 27.97], [-2.23, 9.36, 27.33], [0.24, 1.51, 27.34], [-5.58, 6.42, 26.66], [1.63, 3.54, 26.31], [-4.13, 11.03, 25.66], [-4.12, 8.42, 25.7], [-5.8, 4.45, 25.04], [-6.84, 7.32, 24.62], [-4.25, 6.47, 24.0], [2.31, 4.42, 23.97], [-3.49, 9.4, 23.3], [-0.45, 0.63, 23.02], [-6.11, 8.15, 22.38], [-6.15, 5.5, 22.37], [-3.66, 7.45, 21.7], [-4.65, 10.34, 21.19], [-2.24, 9.44, 20.51], [0.31, 1.53, 20.73], [-5.45, 6.52, 20.11], [1.72, 3.54, 19.81], [-4.09, 11.42, 18.84], [-4.1, 8.68, 18.87], [-4.07, 5.35, 18.39]], "relaxed_positions_A": [[-4.11, 8.72, 7.19], [-4.11, 5.82, 7.44], [-2.05, 8.72, 7.37], [-2.06, 7.22, 8.66], [-6.17, 4.41, 8.66], [-4.12, 5.81, 10.25], [-4.11, 8.72, 10.18], [-2.06, 5.82, 10.18], [-6.16, 4.36, 11.64], [-2.05, 7.26, 11.64], [-4.11, 8.76, 13.03], [-4.12, 5.84, 13.09], [-2.05, 8.73, 13.1], [-2.06, 7.35, 14.62], [-2.13, 10.26, 14.5], [-4.11, 5.75, 15.85], [-4.11, 8.71, 15.98], [-2.04, 5.8, 16.01], [-2.19, 10.08, 17.4], [-2.24, 7.17, 17.47], [-0.01, 2.91, 7.19], [-0.0, 0.0, 7.44], [-6.16, 8.72, 7.37], [-6.17, 7.22, 8.66], [2.05, 4.41, 8.66], [4.1, 5.81, 10.25], [-0.0, 2.91, 10.18], [-6.17, 5.82, 10.18], [2.05, 4.36, 11.64], [-6.16, 7.26, 11.64], [0.0, 2.97, 13.03], [0.0, 0.05, 13.12], [2.06, 2.93, 13.1], [-6.13, 7.37, 14.62], [2.1, 4.5, 14.47], [-0.0, 0.08, 16.01], [0.03, 2.99, 15.81], [-6.17, 5.82, 16.04], [2.04, 4.16, 17.27], [-5.85, 7.11, 17.54], [-0.01, 8.72, 7.19], [-0.0, 5.82, 7.44], [-2.05, 2.91, 7.37], [2.05, 7.22, 8.66], [-2.06, 4.41, 8.66], [-0.01, 5.81, 10.25], [-0.0, 8.72, 10.18], [2.05, 5.82, 10.18], [-2.06, 4.36, 11.64], [2.06, 7.26, 11.64], [-4.11, 3.0, 13.11], [0.01, 5.86, 13.11], [-2.06, 2.91, 13.11], [-2.09, 1.59, 14.68], [-2.03, 4.47, 14.45], [0.01, 5.81, 15.97], [-0.03, 8.72, 16.12], [2.07, 5.84, 16.08], [-1.93, 4.17, 17.26], [1.92, 7.07, 17.68], [-2.58, 4.41, 31.23], [-0.16, 3.46, 30.61], [-1.89, 7.4, 30.58], [0.49, 6.38, 29.97], [-4.52, 3.5, 29.78], [-2.06, 5.21, 28.92], [-2.1, 2.47, 29.22], [0.33, 4.4, 28.36], [-0.68, 7.34, 28.0], [1.87, 6.42, 27.36], [-3.88, 4.38, 27.37], [-1.48, 3.48, 26.69], [-2.49, 6.41, 26.34], [-0.03, 8.09, 25.69], [-0.03, 5.48, 25.73], [-1.7, 1.51, 25.07], [-2.74, 4.38, 24.65], [-0.15, 3.54, 24.03], [-1.81, 7.3, 24.0], [0.59, 6.48, 23.3], [-4.61, 3.52, 23.04], [-1.98, 5.16, 22.4], [-2.05, 2.56, 22.33], [0.4, 4.48, 21.73], [-0.55, 7.4, 21.22], [1.87, 6.48, 20.47], [-3.79, 4.33, 20.8], [-1.44, 3.55, 19.94], [-2.38, 6.36, 19.86], [-0.07, 8.34, 18.78], [-0.05, 5.54, 18.86], [0.06, 2.37, 18.25], [-6.69, 7.31, 31.23], [-4.27, 6.36, 30.61], [2.22, 4.5, 30.58], [-3.62, 9.29, 29.97], [-0.41, 0.59, 29.78], [-6.17, 8.12, 28.92], [-6.21, 5.38, 29.22], [-3.78, 7.31, 28.36], [-4.79, 10.24, 28.0], [-2.24, 9.32, 27.36], [0.23, 1.47, 27.37], [-5.59, 6.39, 26.69], [1.62, 3.51, 26.34], [-4.14, 11.0, 25.69], [-4.13, 8.39, 25.73], [-5.81, 4.42, 25.07], [-6.85, 7.29, 24.65], [-4.26, 6.44, 24.03], [2.3, 4.39, 24.0], [-3.53, 9.4, 23.29], [-0.49, 0.62, 23.04], [-6.11, 8.11, 22.39], [-6.18, 5.49, 22.37], [-3.64, 7.42, 21.74], [-4.67, 10.35, 21.23], [-2.22, 9.42, 20.49], [0.31, 1.53, 20.75], [-5.45, 6.55, 20.08], [1.71, 3.57, 19.81], [-4.09, 11.41, 18.82], [-4.11, 8.74, 18.89], [-4.1, 5.17, 18.43]], "largest_force_eV_per_A": 0.058}, "notes_on_the_results": {"warnings": ["The joined cell has rearranged, moving an atom of Ga in PdGa by 2.0 Å, and another search could end elsewhere."]}, "run_times": ["structure search with the learned potential PET-MAD and D3 (124 atoms): 539 s on 16 vCPUs (AMD EPYC).", "r²SCAN+rVV10 relaxation of a slab in our DFT code, 7 runs (60 to 124 atoms): 48 to 255 s each on 16 vCPUs (AMD EPYC, Intel Xeon).", "r²SCAN+rVV10 single point of a slab in our DFT code, 7 runs (60 to 124 atoms): 87 to 644 s each on 16 vCPUs (AMD EPYC, Intel Xeon)."]}